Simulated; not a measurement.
{"step": "MoI* → Mo* + I*", "face": "Mo₅Si₃(110)", "about": "Part of a network of reactions for the thermal atomic layer deposition of Mo5Si3 on itself. The slab was cut from the crystal at rev-vdW-DF2's lattice (a = 9.661, c = 4.905 Å), and is 6.8 Å thick, with its lowest 39% of atoms held and Si outermost. In rev-vdW-DF2 it had the lowest surface energy of 18 endings of 3 low-index faces that aren't polar, each in its smallest cell, at chemical potentials midway between those of the film's equilibria with its two neighbouring solids. In rev-vdW-DF2's tests of this slab with Cl, CO and an adatom, a finer k-mesh than the energies' moved an energy of adsorption by up to 0.01 eV (0.7%), a wider cell (where the site was the same) by 0.010 eV (0.5%), and more held layers by 0.11 eV (5.8%), where the percentages are of those energies' mean size.", "method": "Plane-wave PAW DFT in our DFT code. rev-vdW-DF2 made the structures and vibrations, from starts that learned potentials proposed, and r²SCAN+rVV10, optB88-vdW and RPBE are single points on those structures. optB88-vdW is close kin to rev-vdW-DF2, so their agreement shows little, and RPBE has no dispersion, so it binds large fragments too weakly. A star marks what is adsorbed. Each fragment is alone in its cell on a clean face, where a film that grows is crowded and rough. Energies are electronic, with no zero-point energy unless they say so. The slab is Mo30Si24, with its lowest 21 atoms held, in a cell of 1.01 nm² by 22.5 Å, with a dipole correction. Its k-mesh is 2×2 shifted for structures and 3×3 for energies, which are extrapolated from a Gaussian smearing of 0.2 eV. Each energy had a search for lower electronic states. rev-vdW-DF2's also tested for a magnet, and the other methods have spin only where it found one. Wavenumbers are with the slab held still, so by the reduced mass the stretch of a bond to one of its atoms is too low, by up to about half where that atom is much the lighter. Reactants and products are each at their lowest found, and apart, from runs that aren't among those timed here. Atoms count as bonded within 1.22 times the sum of their covalent radii plus 0.1 Å, and hollows of different stacking aren't told apart.", "search": "The learned potential PET-MAD began 18 scans and 40 guesses with the bonds half made, and refined the lowest, which it also tried at 24 other places. Another learned potential climbed from 32 copies of the lowest tops. DFT tried 2 of the lowest paths, and a lower one may exist. Moves between sites and conformers are taken to be faster than the step. One calculator jumped between all these structures, which is the likely cause of any warning on its trajectory's energy.", "known_errors": ["Against 15 barriers of small molecules on Ru, Rh, Ir and NiAl, derived from measurements (three are those of functionals that match molecular beams, one of them RPBE), the mean absolute error was 0.41 eV (46% of the mean size) in rev-vdW-DF2, 0.50 (55%) in r²SCAN+rVV10, 0.35 (39%) in optB88-vdW and 0.16 (18%) in RPBE. On average rev-vdW-DF2 put the 7 from the gas 0.56 eV (77%) too low, the 5 splittings on the surface 0.29 eV (31%) too low and the 3 recombinations 0.28 eV (22%) too high. In rev-vdW-DF2, 29 differences between them of over 0.2 eV (0.87 on average) were 58% off, and 86% had the right sign. So rev-vdW-DF2 missed our pass mark (0.2 eV and 25%, with differences under 50% off and 85% right in sign). RPBE met it. Trends between faces are barely tested. No measured case had a halogen, a precursor or a large ligand, or was on Mo or a silicide.", "In all 26 whole reactions that were checked against tabulated enthalpies (of metal halides, carbonyls and RuO₄), all four methods put the way from the gaseous precursor to the film too far uphill, by a mean 1.6 to 1.9 eV a molecule (47% to 57% of the mean size). Their spread doesn't show this error, and how it's shared among the steps is unknown.", "A random 162 steps were searched again on PET-MAD alone, about three times as hard and from another seed. In rev-vdW-DF2 its top was over 0.1 eV lower (about 14% of a typical barrier) in 24, and that much higher in 11. Only 10 of the lower ones were converged saddles that lead to the products, and those were at most 0.5 eV lower.", "As a test of the program alone, VASP made r²SCAN+rVV10 single points on the same structures for 1099 steps of smaller fragments without spin. Its barriers differed from our DFT code's by a mean 0.004 eV (0.6% of their mean size), and by at most 0.03."], "outcome": "The top is a saddle that was converged on DFT's forces, with a negative curvature along its mode. DFT relaxations from its two sides gave the structures before and after it. Those could stop at 0.05 eV/Å, so either may be a shelf and no true minimum.", "top_above_the_reactants_eV": {"rev-vdW-DF2": 1.25, "r²SCAN+rVV10": 1.43, "optB88-vdW": 1.16, "RPBE": 1.29, "range": "0.27 eV, 21% of their mean size (0.27 eV without RPBE)"}, "reaction_energy_eV": {"rev-vdW-DF2": 0.61, "r²SCAN+rVV10": 0.68, "optB88-vdW": 0.58, "RPBE": 0.54, "range": "0.14 eV, 23% of their mean size (0.10 eV without RPBE)", "signs": "agree"}, "rates": {"about": "By transition-state theory, at kT/h over the highest in free energy of the top and the two sides, with no tunnelling, diffusion or count of equivalent paths. Where two fragments meet, a constant is per site, and is to be multiplied by both coverages. The adsorbate's atoms vibrate harmonically on a rigid slab, with imaginary modes and those under 50 cm⁻¹ raised to that, which understates the entropy of what is loosely bound.", "°C": [200, 300, 400], "forward": {"rev-vdW-DF2_zero_point_change_to_the_top_eV": -0.01, "rev-vdW-DF2_prefactor_over_the_top_at_300_°C_per_s": "5.4e+12", "log10_rate_constant_per_s": {"rev-vdW-DF2": [-0.4, 1.9, 3.5], "r²SCAN+rVV10": [-2.3, 0.3, 2.2], "optB88-vdW": [0.5, 2.6, 4.1], "RPBE": [-0.9, 1.5, 3.2], "range": [2.8, 2.3, 1.9], "range_without_RPBE": [2.8, 2.3, 1.9]}}, "backward": {"rev-vdW-DF2_zero_point_change_to_the_top_eV": -0.01, "rev-vdW-DF2_prefactor_over_the_top_at_300_°C_per_s": "3.6e+12", "log10_rate_constant_per_s": {"rev-vdW-DF2": [5.9, 7.1, 7.9], "r²SCAN+rVV10": [4.7, 6.1, 7.0], "optB88-vdW": [6.5, 7.5, 8.3], "RPBE": [4.7, 6.1, 7.0], "range": [1.8, 1.4, 1.3], "range_without_RPBE": [1.8, 1.4, 1.3]}}}, "in_rev-vdW-DF2": {"apart": {"MoI*": "Mo to 3 Mo and 3 Si; I to 2 Mo", "Mo*": "Mo to 3 Mo and 3 Si", "I*": "I to 2 Mo"}, "along_the_path": {"before": {"eV_against_the_top_on_the_structures_mesh": -1.22, "parting_Mo1–I2_Å": 2.83, "bonded": "Mo to 3 Mo and 3 Si; I to 2 Mo"}, "top": {"eV_against_the_top_on_the_structures_mesh": 0.0, "parting_Mo1–I2_Å": 3.61, "bonded": "Mo to 2 Mo and 2 Si; I to 2 Mo"}, "after": {"eV_against_the_top_on_the_structures_mesh": -0.11, "parting_Mo1–I2_Å": 4.12, "bonded": "Mo to 2 Mo and 1 Si; I to 2 Mo"}}, "at_the_top": {"bonds_to_the_slab_Å": {"Mo1–Mo(s)": [2.31, 2.64], "Mo1–Si(s)": [2.39, 2.9], "I2–Mo(s)": [2.85, 2.86]}, "bader_charge_e": -0.21, "bader_charges_e": {"Mo1": 0.15, "I2": -0.36}, "work_function_eV": {"clean": 4.92, "with_it": 4.5}, "d_band_centre_of_the_bonded_atoms_when_clean_eV": -0.32, "largest_move_of_a_slab_atom_Å": 0.2, "wavenumbers_cm-1": "30i 41 77 116 152 228", "structure_Å": "Mo1 0.00 0.00 0.74; I2 2.90 -2.00 1.55; Si(s) 1.50 -0.53 -1.04; Mo(s) 0.52 2.05 -0.84; Mo(s) -1.50 0.16 -1.01; Si(s) -1.82 -2.16 0.13; Mo(s) 4.10 -1.23 -0.93; Mo(s) 2.25 -3.27 -0.91"}}, "run_times": ["a search for a fragment's poses with the learned potential PET-MAD (56 atoms): 252 s on 16 vCPUs (Intel Xeon).", "a search for a step's saddles with the learned potential PET-MAD (56 atoms): 742 s on 16 vCPUs (AMD EPYC).", "rev-vdW-DF2 search for a saddle and its ends in our DFT code, with the learned potential PET-MAD choosing the steps, 2 runs (56 atoms): 319 to 362 s each on 16 vCPUs (AMD EPYC, Intel Xeon).", "rev-vdW-DF2 relaxation of a slab in our DFT code (54 atoms): 20 s on 16 vCPUs (AMD EPYC).", "rev-vdW-DF2 single point on a slab in our DFT code, with a search for lower electronic states, 3 runs (54 to 56 atoms): 14 to 147 s each on 16 vCPUs (AMD EPYC, Intel Xeon).", "r²SCAN+rVV10 single point on a slab in our DFT code, with a search for lower electronic states, 2 runs (54 to 56 atoms): 105 to 175 s each on 16 vCPUs (Intel Xeon).", "optB88-vdW single point on a slab in our DFT code, with a search for lower electronic states, 2 runs (54 to 56 atoms): 19 to 38 s each on 16 vCPUs (AMD EPYC).", "RPBE single point on a slab in our DFT code, with a search for lower electronic states, 2 runs (54 to 56 atoms): 16 to 23 s each on 16 vCPUs (AMD EPYC).", "searches for saddles and their ends with a learned potential, and not DFT (56 atoms): 21 s on one shared H100.", "rev-vdW-DF2 force constants of an adsorbate by finite differences in our DFT code (56 atoms): 93 s on 16 vCPUs (AMD EPYC)."]}